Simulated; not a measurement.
{"fragment": "CH3N(CH)CH2CN(CH2)CH3", "formula": "C6H11N2", "face": "Co(0001)", "about": "Part of a network of reactions for the thermal atomic layer deposition of Co on itself. The slab was cut from the crystal at rev-vdW-DF2's lattice (a = 2.478, c = 4.003 Å), and is 6.0 Å thick, with its lowest 50% of atoms held. It's a magnet in rev-vdW-DF2, with up to 1.7 μB on an atom, and the learned potentials that proposed its structures take no spin. In rev-vdW-DF2's tests of this slab with Cl, CO and an adatom, a finer k-mesh than the energies' moved an energy of adsorption by up to 0.02 eV (1.2%), a wider cell (where the site was the same) by 0.01 eV (0.7%), and more held layers by 0.02 eV (0.9%), where the percentages are of those energies' mean size. r²SCAN+rVV10 makes the clean slab a stronger magnet than rev-vdW-DF2 does (1.80 μB an atom against 1.67), and can stand apart on it: counted from CH₄ and H₂, it puts a C atom 0.67 eV higher, against at most 0.13 on the pure metals without spin.", "method": "Plane-wave PAW DFT. rev-vdW-DF2 made the structures and vibrations, from starts that learned potentials proposed, and r²SCAN+rVV10, optB88-vdW and RPBE are single points on those structures. optB88-vdW is close kin to rev-vdW-DF2, so their agreement shows little, and RPBE has no dispersion, so it binds large fragments too weakly. A star marks what is adsorbed. Each fragment is alone in its cell on a clean face, where a film that grows is crowded and rough. Energies are electronic, with no zero-point energy unless they say so. The slab is Co64, with its lowest 32 atoms held, in a cell of 0.85 nm² by 22.5 Å, with a dipole correction. Its k-mesh is 2×2 shifted for structures and 3×3 shifted for energies, which are extrapolated from a Gaussian smearing of 0.2 eV. Each energy had a search for lower electronic states. rev-vdW-DF2's also tested for a magnet, and the other methods have spin only where it found one. Free molecules and solids were relaxed in rev-vdW-DF2 too, in cells and meshes of their own, and each method has one cutoff for them and the slab. Atoms count as bonded within 1.22 times the sum of their covalent radii plus 0.1 Å, and hollows of different stacking aren't told apart. Wavenumbers are with the slab held still, so by the reduced mass the stretch of a bond to one of its atoms is too low, by up to about half where that atom is much the lighter.", "search": "The learned potential PET-MAD relaxed 112 starts, which were made by docking it at random sites. It then tried 96 changes to the lowest. Another learned potential relaxed 144 more starts. DFT relaxed 5 of the proposed structures.", "known_errors": ["Against 9 binding energies of H, O and small molecules on Ru, Rh and Ir, derived from measurements, the mean absolute error was 0.33 eV (29% of the mean size) in rev-vdW-DF2, 0.49 (43%) in r²SCAN+rVV10, 0.33 (29%) in optB88-vdW and 0.29 (25%) in RPBE. In rev-vdW-DF2, all of them were too strong. RPBE's error is mostly that of NH₃ and two alkanes, which it binds too weakly or not at all. In rev-vdW-DF2, 7 differences between them of over 0.2 eV (0.61 on average) were 25% off, and 100% had the right sign. So rev-vdW-DF2 missed our pass mark (0.2 eV and 25%, with differences under 50% off and 85% right in sign). Trends between faces are barely tested. No measured case had a halogen, a precursor or a large ligand, or was on Mo or a compound.", "A random 75 early fragments were searched again, about three times as hard and from another seed. In rev-vdW-DF2 that found a state over 0.1 eV lower (3% of a mean formation energy) in 6 of them, by at most 0.8 eV. The larger ones among them had had about 50 to 65 starts on PET-MAD, where later ones have 112."], "first_starts_that_became_something_else_on_PET-MAD": {"CH3N(C)CH2CN(CH2)CH3* + H*": 19, "CH3N(CH)CHCN(CH2)CH3* + H*": 7, "CH3N(C)CH2CN(C)CH3* + 3 H*": 2, "cyclo[C(N(CH2)(CH3))CH2N(CH3)CH]*": 2, "others": 2}, "formation_energy_eV": {"reaction": "6 CH4(g) + 2 NH3(g) → CH3N(CH)CH2CN(CH2)CH3* + 9.5 H2(g)", "rev-vdW-DF2": 6.31, "r²SCAN+rVV10": 7.29, "optB88-vdW": 6.48, "RPBE": 9.96, "range": "3.65 eV, 49% of their mean size (0.98 eV without RPBE)", "signs": "agree"}, "in_rev-vdW-DF2": {"bonded": "C to 3 Co (×3); H to 1 Co; N to 1 Co (×2)", "bonds_to_the_slab_Å": {"C1–Co(s)": [1.88, 1.89, 2.04], "H2–Co(s)": [1.77], "N3–Co(s)": [2.15], "C11–Co(s)": [1.92, 2.01, 2.32], "N12–Co(s)": [2.0], "C13–Co(s)": [2.08, 2.19, 2.29]}, "own_bonds_Å": {"C1–H2": 1.18, "C1–N3": 1.42, "N3–C4": 1.46, "N3–C8": 1.46, "C8–C11": 1.52, "C11–N12": 1.45, "N12–C13": 1.45, "N12–C16": 1.47}, "bader_charge_e": -0.96, "bader_charges_e": {"C1": -0.11, "N3": -1.0, "C4": 0.32, "C8": 0.34, "C11": -0.0, "N12": -1.03, "C13": 0.01, "C16": 0.31}, "work_function_eV": {"clean": 5.21, "with_it": 3.3}, "d_band_centre_of_the_bonded_atoms_when_clean_eV": -1.39, "moment_of_the_cell_μB": {"clean": 106.89, "with_it": 103.41}, "largest_move_of_a_slab_atom_Å": 0.23, "wavenumbers_cm-1": "104 116 122 179 188 207 225 241 271 278 293 309 343 373 409 465 533 549 569 597 666 794 882 902 958 1003 1031 1054 1061 1090 1099 1125 1171 1175 1192 1221 1260 1310 1317 1388 1389 1420 1422 1428 1432 1440 2239 2611 2837 2893 2900 2905 2925 2983 2985 3017 3021", "poses_and_their_eV_above_it_on_the_structures_mesh": [["C to 3 Co (×3); H to 1 Co; N to 1 Co (×2)", 0.0], ["C to 3 Co (×3); N to 1 Co (×2)", 0.01], ["C to 2 Co; N to 1 Co (×2); C to 3 Co (×2)", 0.04], ["C to 2 Co; N to 1 Co (×2); C to 3 Co; C to 1 Co", 0.1], ["C to 3 Co (×3); N to 1 Co (×2)", 0.11]], "structure_Å": "C1 0.00 0.00 1.35; H2 0.99 -0.49 1.75; N3 -1.10 -0.31 2.19; C4 -1.00 -1.40 3.16; H5 -0.50 -2.26 2.68; H6 -0.42 -1.08 4.05; H7 -2.00 -1.71 3.47; C8 -1.72 0.92 2.69; H9 -1.15 1.26 3.58; H10 -2.76 0.72 3.00; C11 -1.65 1.93 1.55; N12 -1.63 3.31 1.98; C13 -2.76 4.15 1.66; H14 -2.67 5.13 2.18; H15 -3.74 3.66 1.96; C16 -0.72 3.76 3.04; H17 0.22 3.20 2.96; H18 -1.17 3.62 4.03; H19 -0.50 4.83 2.89; Co(s) -1.44 -0.73 0.11; Co(s) -0.20 1.50 0.23; Co(s) 1.11 -0.73 0.00; Co(s) -2.70 1.47 0.01; Co(s) -1.38 3.66 0.03; Co(s) -3.93 3.62 0.02; Co(s) -2.66 5.75 0.02"}, "doubts": ["Some of these results are doubtful; see the notes after them."], "notes_on_the_results": {"doubts": ["It changes the cell's moment by -3.5 μB in rev-vdW-DF2, but by -1.1 in r²SCAN+rVV10, so their magnetic states may differ."]}, "run_times": ["a search for a fragment's poses with the learned potential PET-MAD (83 atoms): 823 s on 16 vCPUs (Intel Xeon).", "relaxations with a learned potential, and not DFT (83 atoms): 28 s on one shared H100.", "rev-vdW-DF2 relaxation of a slab, 6 runs (64 to 83 atoms): 82 to 725 s each on 16 vCPUs (AMD EPYC, Intel Xeon).", "rev-vdW-DF2 single point on a slab, with a search for lower electronic states, 4 runs (64 to 83 atoms): 138 to 332 s each on 16 vCPUs (AMD EPYC, Intel Xeon).", "r²SCAN+rVV10 single point on a slab, with a search for lower electronic states, 2 runs (64 to 83 atoms): 241 to 437 s each on 16 vCPUs (AMD EPYC, Intel Xeon).", "optB88-vdW single point on a slab, with a search for lower electronic states, 2 runs (64 to 83 atoms): 242 to 277 s each on 16 vCPUs (AMD EPYC, Intel Xeon).", "RPBE single point on a slab, with a search for lower electronic states, 2 runs (64 to 83 atoms): 124 to 201 s each on 16 vCPUs (AMD EPYC, Intel Xeon).", "rev-vdW-DF2 force constants of an adsorbate by finite differences in the DFT code, 4 runs (83 atoms): 730 to 1,761 s each on 16 vCPUs (AMD EPYC, Intel Xeon)."]}